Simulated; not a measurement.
{"formula": "Ba3P14", "space_group": "P2_1/c", "property": "surface energy and band edges", "of": {"face": "(0 1 1)", "termination": "half a plane of P, with half a plane of P at 1.05 Å, Ba at 1.36 Å, P at 1.55 Å, half a plane of P at 2.06 Å and P at 2.48 Å beneath it as cut"}, "method": {"name": "r²SCAN on a slab", "program": "dft"}, "notes": ["The cut isn't flat, but goes round some atoms.", "The slab is bare and stoichiometric. A learned potential (PET-OMat) chose its cut and starting positions, from which r²SCAN relaxed it.", "The remaining notes are on the crystal's structure and ground state.", "The gap in r²SCAN is typically 20 to 30% too narrow, by our tests."], "caution": "Some of these results are doubtful; see the notes after them.", "values": {"surface_energy_J_per_m2": null, "ionisation_energy_eV": null, "electron_affinity_eV": null}, "structure": {"cell": {"a": 6.563, "b": 13.136, "c": 12.097, "beta": 122.28}, "sites": [["Ba", "2a", 0, 0, 0], ["Ba", "4e", 0.1783, 0.1518, 0.3841], ["P", "4e", 0.0534, 0.1512, 0.6494], ["P", "4e", 0.263, 0.2247, 0.1431], ["P", "4e", 0.2807, 0.011, 0.686], ["P", "4e", 0.296, 0.0864, 0.8557], ["P", "4e", 0.3732, 0.7141, 0.7258], ["P", "4e", 0.3884, 0.6815, 0.5525], ["P", "4e", 0.4083, 0.5632, 0.8142]], "relaxed_in": "r²SCAN", "starting_structure": "a measured one from the Crystallography Open Database", "slab": {"atoms": 68, "thickness_A": 16.1, "surface_cell": {"a": 6.56, "b": 16.65, "gamma": 89.6}}}, "ground_state": {"method": "r²SCAN", "program": "dft", "energy_above_hull_meV_per_atom": 0, "magnetic_order": "none"}, "notes_on_the_results": {"notes": ["More than 3.5 Å below the face, neighbouring atoms move 0.5 Å against each other as the slab relaxes, so it may no longer be a piece of this crystal. So its figures are unreliable, and none is given as a value.", "The cut breaks 11.0 Ba–P (3.30 to 3.71 Å) bonds per nm², besides 1.8 Ba–P (3.82 Å) contacts, for the two new faces together."], "on_the_method": {"known_error": "None applies, since it gives no value."}}, "run_times": {"this_property": ["The learned potential PET-OMat, first guess at the structure, which DFT may not use (34 atoms): 10 s on 4 vCPUs (Intel Xeon).", "The learned potential PET-OMat, screening and relaxations of candidate slabs, 4 runs: from 98 s (at most 128 atoms, 1 face) to 5.7 min (at most 128 atoms, 12 faces) on 16 vCPUs (AMD EPYC), summing to 13 min.", "r²SCAN relaxation in a fixed cell, 5 runs (cell with vacuum): from 32 s (68 atoms, 3 k-points, 6 steps) to 2.6 min (102 atoms, 6 k-points, 9 steps) on 16 vCPUs (AMD EPYC), summing to 6.9 min.", "r²SCAN single point, 13 runs: from 12 s (34 atoms, 24 k-points) to 6.5 min (102 atoms, 45 k-points, cell with vacuum) on 16 vCPUs (AMD EPYC), summing to 15 min.", "r²SCAN single point with band energies, 2 runs (bands at 14 k-points, cell with vacuum): 3.1 min (102 atoms, 15 k-points) and 3.2 min (136 atoms, 4 k-points) on 16 vCPUs (AMD EPYC).", "r²SCAN single point with band energies, 2 runs (34 atoms, bands at 1 k-point): 21 s (12 k-points) and 21 s (8 k-points) on 4 vCPUs (AMD EPYC).", "HSE06 single point with band energies (34 atoms, 8 k-points, bands at 6 k-points): 43 s on 32 vCPUs (AMD EPYC).", "HSE06 single point (68 atoms, 2 k-points, cell with vacuum): 73 s on 16 vCPUs (AMD EPYC).", "Together these used 12 vCPU-hours.", "These runs were for 4 cuts of its faces together."]}}